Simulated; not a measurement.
{"formula": "Ta12W", "space_group": "R-3m", "property": "plasma frequency and Fermi velocity", "method": {"name": "r²SCAN", "program": "The DFT code and BoltzTraP2 26.3.1", "known_error": "In our tests on 28 metals, its plasma frequencies missed the measured ones by 13% in the median and were mostly too high, most of all in the magnets Fe and FeSn, at 1.7 and 2.6 times the measured."}, "notes": ["BoltzTraP2 interpolated the bands from 1794 irreducible k-points. The sums over the Fermi surface are at 300 K, without spin–orbit coupling. The plasma frequency is Drude's, unscreened. All electrons are taken to have one mean free path λ, which isn't calculated. Correlations that make electrons heavier are left out."], "values": {"plasma_frequency_eV": 2.51, "rms_fermi_velocity_1e5_m_per_s": 2.85, "resistivity_times_mean_free_path_1e-16_ohm_m2": 25.5, "lowest_plasma_frequency_eV": 2.11, "highest_plasma_frequency_eV": 2.69, "resistivity_times_mean_free_path_along_best_axis_1e-16_ohm_m2": 24.5, "resistivity_times_mean_free_path_along_worst_axis_1e-16_ohm_m2": 27.5}, "structure": {"cell": {"a": 5.421, "c": 28.303}, "sites": [["Ta", "6c", 0, 0, 0.1677], ["Ta", "6c", 0, 0, 0.3522], ["Ta", "6c", 0, 0, 0.455], ["Ta", "18h", 0.1655, 0.8345, 0.7427], ["W", "3a", 0, 0, 0]], "relaxed_in": "r²SCAN", "starting_structure": "a calculated one from the Open Quantum Materials Database"}, "ground_state": {"method": "r²SCAN", "program": "dft", "energy_above_hull_meV_per_atom": 100, "magnetic_order": "none"}, "notes_on_the_results": {"notes": ["The plasma frequency is 2.69 eV in the ab plane and 2.11 along c, with a root mean square of 2.51. On their own k-mesh, these sums have 0.55 states per eV and atom at the Fermi level.", "The resistivity times λ is 24.5 × 10⁻¹⁶ Ω m² in the ab plane and 27.5 along c, with a harmonic mean of 25.5."]}, "run_times": {"this_property": ["r²SCAN single point with band energies, 10 runs (13 atoms, 242 k-points): from 10 s (bands at 48 k-points) to 2.0 min (bands at 897 k-points) on 16 vCPUs (Intel Xeon), summing to 7.2 min.", "BoltzTraP2, band interpolation and Boltzmann transport, 5 runs (13 atoms, 8 bands): from 2 s (98 irreducible k-points) to 23 s (1,794 irreducible k-points) on 4 vCPUs (AMD EPYC), summing to 38 s.", "Together these used 2.0 vCPU-hours."]}}